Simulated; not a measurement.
{"formula": "Ba3ZnAl4", "space_group": "Pmmn", "property": "plasma frequency and Fermi velocity", "method": {"name": "r²SCAN", "program": "The DFT code and BoltzTraP2 26.3.1", "known_error": "In our tests on 28 metals, its plasma frequencies missed the measured ones by 13% in the median and were mostly too high, most of all in the magnets Fe and FeSn, at 1.7 and 2.6 times the measured."}, "notes": ["BoltzTraP2 interpolated the bands from 198 irreducible k-points. The sums over the Fermi surface are at 300 K, without spin–orbit coupling. The plasma frequency is Drude's, unscreened. All electrons are taken to have one mean free path λ, which isn't calculated. Correlations that make electrons heavier are left out."], "values": {"plasma_frequency_eV": 2.05, "rms_fermi_velocity_1e5_m_per_s": 3.33, "resistivity_times_mean_free_path_1e-16_ohm_m2": 52.8, "lowest_plasma_frequency_eV": 1.03, "highest_plasma_frequency_eV": 3.09, "resistivity_times_mean_free_path_along_best_axis_1e-16_ohm_m2": 32.4, "resistivity_times_mean_free_path_along_worst_axis_1e-16_ohm_m2": 107}, "structure": {"origin_choice": 2, "cell": {"a": 6.22, "b": 12.941, "c": 6.259}, "sites": [["Ba", "2a", 0.25, 0.25, 0.0268], ["Ba", "4e", 0.25, 0.5034, 0.6904], ["Zn", "2b", 0.25, 0.75, 0.8213], ["Al", "4e", 0.25, 0.6439, 0.1898], ["Al", "4f", 0.5094, 0.25, 0.5237]], "relaxed_in": "r²SCAN", "starting_structure": "a calculated one from the Alexandria database"}, "ground_state": {"method": "r²SCAN", "program": "dft", "energy_above_hull_meV_per_atom": 18, "magnetic_order": "none"}, "notes_on_the_results": {"notes": ["The plasma frequency is 3.09 eV along a, 1.42 along c and 1.03 along b, with a root mean square of 2.05. On their own k-mesh, these sums have 0.46 states per eV and atom at the Fermi level.", "The resistivity times λ is 32.4 × 10⁻¹⁶ Ω m² along a, 60.2 along c and 107 along b, with a harmonic mean of 52.8."]}, "run_times": {"this_property": ["r²SCAN single point with band energies, 5 runs (16 atoms, 100 k-points): from 13 s (bands at 36 k-points) to 36 s (bands at 320 k-points) on 16 vCPUs (AMD EPYC), summing to 1.8 min.", "BoltzTraP2, band interpolation and Boltzmann transport, 3 runs (16 atoms): from 2 s (6 bands, 36 irreducible k-points) to 4 s (7 bands, 198 irreducible k-points) on 4 vCPUs (Intel Xeon), summing to 9 s.", "Together these used 30 vCPU-minutes."]}}